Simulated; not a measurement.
{"formula": "WTeCl9", "space_group": "P-1", "property": "orbital make-up of the electronic states", "method": {"name": "r²SCAN+U+rVV10 (U = 3 eV on W), with Löwdin's projections of the states", "program": "our DFT code", "known_error": "In our tests on eleven compounds of Cr to Ni, VASP's U, which acts on other orbitals than our DFT code's, gave the d states 1 to 9 points more of the valence edge, in one made the lowest empty state another band's, and moved the d states' centre up by up to 0.4 eV and the anion's p down by up to 0.6 in the five where those were compared, while another choice of orbitals often changes a share by 10 to 60% of itself."}, "notes": ["Our DFT code projects the states on free atoms' orbitals, made orthogonal by Löwdin's method, and our own script averages over energy, so counts and shares are approximate.", "A shell's centre is the mean energy of the middle 80% of its filled states, over all its element's atoms, and its marks are the means around their 10% and 90% points. Its count includes its share of the bonds, so a formally empty shell has one too.", "Energies are from the valence-band top, and states are counted down to −17 eV. A shell may have gaps between its marks, so its centre is a mean and needn't be a level. Weight in a distant band can pull a mark far out, and the centre too.", "The U lowers the filled states of the shell that it acts on and raises the empty ones, so these figures depend on its size.", "The shares of the highest filled and the lowest empty state are means over any states that are degenerate with them. Those within 0.3 eV can differ, since a flatter band nearby can outweigh that state.", "The rest of the states lies in shells that aren't named, such as most elements' outer s, or in no orbital, as between the atoms. Most metals' empty p shells aren't projected on, so their neighbours' counts and shares take in part of that weight.", "These states are calculated without spin–orbit coupling, which would split Te 5p and W 5d.", "The remaining notes are on the crystal's structure and ground state.", "The magnetic orders were compared without spin–orbit coupling, which is strong on W, and can change which is lowest.", "r²SCAN+U+rVV10 can choose the wrong magnetic order, or give one to a crystal that really has none.", "A U can give moments to a compound with one d electron that really has none, as it does the metal SrVO₃, and VO₂, whose ions really pair."], "caution": "The crystal's structure or ground state is in some doubt; see the notes after the results.", "values": {"filled_shells": {"W 5d": {"electrons_per_atom": 4.1, "centre_eV": null, "lower_mark_eV": null, "upper_mark_eV": -1.4}, "Te 5s": {"electrons_per_atom": 1.4, "centre_eV": -9.83, "lower_mark_eV": -11.1, "upper_mark_eV": -1.8}, "Te 5p": {"electrons_per_atom": 2.6, "centre_eV": null, "lower_mark_eV": null, "upper_mark_eV": -3.4}, "Cl 3p": {"electrons_per_atom": 5.3, "centre_eV": -2.8, "lower_mark_eV": -5.2, "upper_mark_eV": -1.4}}, "shares_within_0.3_eV_of_the_valence_band_top_percent": {"Cl 3p": 59, "W 5d": 39, "Te 5p": 1, "the rest": 1}, "shares_within_0.3_eV_of_the_conduction_band_bottom_percent": {"W 5d": 62, "Cl 3p": 33, "Te 5p": 2, "the rest": 3}, "shares_of_the_highest_filled_state_percent": {"Cl 3p": 61, "W 5d": 37, "Te 5s": 1, "the rest": 1}, "shares_of_the_lowest_empty_state_percent": {"W 5d": 64, "Cl 3p": 29, "Te 5p": 3, "the rest": 3}, "other_spins_edge_below_the_valence_band_top_eV": 0.99, "other_spins_edge_above_the_conduction_band_bottom_eV": 0.51, "top_and_bottom_have_opposite_spins": false}, "structure": {"cell": {"a": 6.3, "b": 9.165, "c": 11.06, "alpha": 73.57, "beta": 74.67, "gamma": 88.82}, "sites": [["W", "2i", 0.073, 0.2573, 0.2964], ["Te", "2i", 0.3738, 0.3273, 0.8327], ["Cl", "2i", 0.0001, 0.3037, 0.0882], ["Cl", "2i", 0.067, 0.4947, 0.6947], ["Cl", "2i", 0.1688, 0.2472, 0.4818], ["Cl", "2i", 0.1888, 0.1084, 0.8329], ["Cl", "2i", 0.2278, 0.0315, 0.2848], ["Cl", "2i", 0.2718, 0.8549, 0.6113], ["Cl", "2i", 0.3774, 0.8072, 0.0622], ["Cl", "2i", 0.3993, 0.6379, 0.3765], ["Cl", "2i", 0.4262, 0.3893, 0.1697]], "relaxed_in": "r²SCAN+U+rVV10 (U = 3 eV on W)", "starting_structure": "a calculated one from the Materials Project"}, "ground_state": {"method": "r²SCAN+U+rVV10", "program": "our DFT code", "energy_above_hull_meV_per_atom": 6, "magnetic_order": "ferromagnetic", "kind_of_order_is_decided_in_this_method": false}, "notes_on_the_results": {"notes": ["Part of W 5d lies far down, among the s bands, which pull its lower mark down to −10.6 eV, and can pull its centre too, which comes out at −4.36 eV, so neither is given as a value.", "Part of Te 5p lies far down, among the s bands, which pull its lower mark down to −14.4 eV, and can pull its centre too, which comes out at −6.17 eV, so neither is given as a value.", "The remaining notes are on the crystal's structure and ground state.", "The magnetic order is undecided, since the lowest states are too close to rank with confidence.", "The gap depends on the order: in r²SCAN+U+rVV10 and on the same k-points, another state, with opposed spins and no net moment, has a gap that is 0.17 eV wider.", "The electrons with a U may settle in several states, and this is the lowest that a search found in this cell.", "The gap in r²SCAN+U+rVV10 may be too narrow, but a U on Mo or W can also open a gap in a crystal that is really a metal."]}, "run_times": {"this_property": ["Our DFT code, r²SCAN+U+rVV10 single point with density of states (22 atoms, 36 k-points, 378-point k-mesh for the density of states, spin-polarised): 8.9 min on 16 vCPUs (AMD EPYC)."]}}